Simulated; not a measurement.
{"formula": "Fe4Ir", "space_group": "I4/m", "property": "Bader charges", "method": {"name": "r²SCAN, with Bader's analysis of the density", "program": "our DFT code", "known_error": "In our tests on over 100 crystals, our DFT code's and VASP's mean charges of an element differed by 0.01 e in the median, and by about 0.3 e at most, in perchlorates, where our DFT code's match a calculation with all the electrons."}, "notes": ["A Bader charge is not an oxidation state: in a salt it's usually smaller, and in an alloy it also counts how the atoms share the space.", "Our own script averages the atoms' charges, and gives any maximum of the density on a bond between two like atoms of a non-metal or metalloid to those atoms.", "Electrons between the atoms, as in an electride, count as an atom's unless the density has a maximum there.", "The values leave out spin–orbit coupling.", "The remaining notes are on the crystal's structure and ground state.", "r²SCAN puts the magnetic metals Cr, Fe and Co too low in energy beside many of their compounds, so one that has been made can seem unstable, most of all where that element is among its competing phases.", "The magnetic orders were compared without spin–orbit coupling, which is strong on Ir, and can change which is lowest.", "r²SCAN can give a metal moments that are too large, or that the real one lacks, and can choose the wrong order."], "values": {"mean_charges_e": {"Fe": 0.26, "Ir": -1.05}, "mean_basin_volumes_Å3": {"Fe": 11.1, "Ir": 18.1}}, "structure": {"cell": {"a": 6.541, "c": 2.91}, "sites": [["Fe", "8h", 0.1946, 0.3977, 0], ["Ir", "2a", 0, 0, 0]], "relaxed_in": "r²SCAN", "starting_structure": "a calculated one from the Alexandria database"}, "ground_state": {"method": "r²SCAN", "program": "our DFT code", "energy_above_hull_meV_per_atom": 5, "magnetic_order": "ferromagnetic"}, "run_times": {"this_property": ["Our DFT code, r²SCAN single point with Bader charges (5 atoms, 1,536 k-points, spin-polarised): 75 s on 4 vCPUs (AMD EPYC)."]}}